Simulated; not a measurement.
{"formula": "K2SO4", "space_group": "Pnma", "property": "large polarons", "method": {"name": "r²SCAN, by Fröhlich's model and Feynman's solution of it, from the band masses, the Born charges and the vibrations at Γ", "program": "dft", "known_error": "In our tests on six simple semiconductors and halides, the electrons' coupling lay within 20% of the value that follows from measurements in five (listed by Devreese, arXiv:cond-mat/0004497) and was half of it in CuCl (whose measured phonon we took from memory), and holes, edges of d or f bands and compounds of Pb, Bi or Po weren't tested."}, "notes": ["Masses are in electron masses, at the polar phonons' energy from each band edge, and α is the Fröhlich coupling. The model leaves out short-range forces, which can trap a carrier whatever its α.", "Here k is in the reciprocal vectors of the cell that is given.", "The remaining notes are on the crystal's structure and ground state.", "The gap in r²SCAN is typically 20 to 30% too narrow, by our tests."], "caution": "The crystal's structure or ground state is in some doubt; see the notes after the results.", "values": {"electron_frohlich_coupling": 4.02, "electron_polaron_binding_meV": 161, "electron_polaron_mass_m_e": 1.3, "hole_frohlich_coupling": 13.0, "hole_polaron_binding_meV": null, "hole_polaron_mass_m_e": null, "mean_longitudinal_polar_phonon_meV": 38}, "structure": {"cell": {"a": 7.459, "b": 5.74, "c": 10.038}, "sites": [["K", "4c", 0.0115, 0.25, 0.2013], ["K", "4c", 0.3295, 0.25, 0.9105], ["S", "4c", 0.2672, 0.25, 0.58], ["O", "4c", 0.2013, 0.25, 0.4399], ["O", "4c", 0.4652, 0.25, 0.5834], ["O", "8d", 0.1976, 0.0388, 0.6482]], "relaxed_in": "r²SCAN", "starting_structure": "a measured one from the Crystallography Open Database"}, "ground_state": {"method": "r²SCAN", "program": "dft", "energy_above_hull_meV_per_atom": 0, "magnetic_order": "none"}, "notes_on_the_results": {"notes": ["ε∞ is 2.28 and ε₀ is 6.21, and 1/ε∞ − 1/ε₀, as a mean over directions, is 0.277. The longitudinal polar modes that screen most lie between 23 and 146 meV. One mean stands for them only roughly.", "Electrons, at Γ: the conductivity mass is 0.52, and α uses ⟨√m⟩² = 0.52. Summed over the polar modes, α is 4.02, and with a mean phonon of 38 meV the length √(ħ/2mω) is 14.0 Å. The polaron is bound by 161 meV, and its mass is 1.3.", "Holes, at Γ: the conductivity mass is 5.9, and α uses ⟨√m⟩² = 5.4. Summed over the polar modes, α is 13.03, and with a mean phonon of 38 meV the length √(ħ/2mω) is 4.3 Å. The polaron is bound by 792 meV, and its mass is 2600. The polaron's binding and mass count as no value, since so strongly coupled a carrier may well trap itself and hop, which a large polaron's model doesn't describe. Another valley at the zone-boundary point k = (0, 0.5, 0.5), 0.06 eV further from the gap, is left out.", "Each band within 0.12 eV of an edge is calculated out to 0.4 Å⁻¹ from it, and interpolated smoothly between the calculated directions. The conductivity mass is from the carriers' mean squared speed in those bands, by Boltzmann's weights. Their kT is set to two fifths of the phonons' energy, so that a parabolic band's current would be carried at that energy.", "For the coupling and the range of masses, a band is taken as a parabola in each direction, which understates α and the polaron's mass where it flattens further out. Where it doesn't reach the phonons' energy, the parabola is fitted where it comes nearest to that, and is rough. In the coupling, a split-off band counts by its Boltzmann factor at 300 K, or is left out if it's over 0.04 eV away and flat in some direction. A polaron's mass is the conductivity mass times the factor that Feynman's whole solution gives for the ellipsoid that best fits its band.", "The remaining notes are on the crystal's structure and ground state.", "Learned potentials relaxed some other structures of this formula and put them higher, and DFT didn't calculate them, so one may still be lower."]}, "run_times": {"this_property": ["r²SCAN DFPT Γ-point phonons, permittivity and Born charges with their ground state (28 atoms, 24 k-points, further k-points of its own for the field's response): 52 s on 16 vCPUs (AMD EPYC).", "r²SCAN single point with band energies, 3 runs (28 atoms, 24 k-points): from 6 s (bands at 14 k-points) to 15 s (bands at 56 k-points) on 16 vCPUs (AMD EPYC), summing to 29 s.", "r²SCAN single point with band energies (28 atoms, 24 k-points, bands at 4 k-points): 14 s on 4 vCPUs (AMD EPYC).", "Together these used 23 vCPU-minutes."]}}